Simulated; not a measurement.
{"material": "amorphous SiO₂/largely crystalline HfO₂ with an oxide layer of 50% Pa and 50% Ti, at 3.6×10¹⁴ cations/cm²", "family": "thinner and thicker dipole layers between amorphous silica and largely crystalline hafnia", "design": {"dopant": "Pa", "codopant": "Ti", "share": 50, "cations": 4}, "added_cations_1e14_per_cm2": {"Pa": 1.81, "Ti": 1.81}, "method": "Learned potentials made this structure. NEP89 quenched the two films, and PET-MAD relaxed them, and then, with every mass set to 25 u, melted the middle of the stack at 5000 K, held it at 3200 K for 4.5 ps, cooled it to 1400 K in 9 ps and then to 100 K, and relaxed it. r²SCAN at 500 eV (PAW, Γ point, dipole correction) then relaxed it for up to 12 steps, towards 0.12 eV/Å. Atoms tagged 0 stayed where the potentials put them, and those tagged 2 moved as one body. The undoped stacks' and crystalline oxides' values were calculated beforehand in the DFT code, with the same PAW files. A threshold shift is the vacuum step of a blank, which is the same stack with a layer of HfO₂, less this stack's. The blank's layer has as many cations as this one. What HSE06 adds to the blank is taken from a blank with eight. No cell was tested for whether bonds still join the silica to the hafnia.", "check_against_measurements": "At this dose the method failed its check. With La, Al and Y, mean shifts from the blank were 0.165 V off, where predicting no shift gives 0.166, though the three came out in the measured order. From the stack with no layer, which wasn't the check's zero, they were 0.05 V off. The measured values were interpolated or scaled from other doses, and the other elements and quantities are unchecked at this one. No measured shift was compared for Pa. Measured with Ti alone, in other stacks: about +0.25 V for 1 nm of its oxide (Maeng et al., Applied Physics Letters 96, 082905, 2010).", "limits": "There is no silicon channel, gate metal or fixed charge, and the layer was put at the interface by hand. The potentials have no explicit long-range electrostatics. PET-MAD's energies favour large dipoles more than r²SCAN's do, so it probably exaggerates differences between layers. The slab's free faces can set its gap. The melt's height is fixed by an assumed volume for each oxide, which the added thickness mostly repeats.", "note": "This is one small glass. Its step scatters from glass to glass by 0.6 to 1.2 V, depending on the layer, so only the mean of many is a prediction. A state's shares are as the DFT code divides it among the atoms, and another division would give other shares.", "zero_of_the_shifts": "The blank only adds HfO₂ to HfO₂, which should shift nothing, yet its vacuum step lies 0.21 ± 0.05 V from that of the stack with no layer, for an unknown cause. So the zero of these shifts is unsure by about that much, and those from the blank were mostly more negative than the measured ones. This layer's mean shift is negative from the blank and positive from the stack with no layer, so the calculation doesn't show which way it moves a threshold.", "threshold_shift_of_all_cells_V": {"mean": -0.113, "standard_error": 0.058, "cells": 128, "mean_from_the_stack_with_no_layer": 0.1}, "r2SCAN": {"vacuum_step_hafnia_less_silica_eV": -1.724, "slab_gap_eV": 3.392, "highest_filled_state_shares": {"O": 0.94, "Si": 0.0, "Hf": 0.05, "Ti": 0.0, "Pa": 0.0}, "lowest_empty_state_shares": {"O": 0.1, "Si": 0.0, "Hf": 0.01, "Ti": 0.07, "Pa": 0.81}, "threshold_shift_V": 0.552, "largest_force_left_eV_per_angstrom": 0.497, "dopants": {"Pa": {"effective_coordination_number": 4.43, "oxygen_bond_angstrom": 2.127, "share_of_its_oxygens_on_Si": 0.33, "share_of_its_oxygens_on_Hf": 0.56}, "Ti": {"effective_coordination_number": 4.22, "oxygen_bond_angstrom": 1.873, "share_of_its_oxygens_on_Si": 0.22, "share_of_its_oxygens_on_Hf": 0.67}}, "Si_O_Si_bridges": 41, "oxygens_on_one_Si": 14, "O_O_bonds": 0}, "structure_from_the_learned_potentials": {"cell_angstrom": [10.5, 10.5, 28.0], "elements": "O Si O Si O O O Si O O Si Si O O Si Si O Si O Si O O O O O O Si O O Si Si O Si O O O O O O O O O Si O Si Si Si Si O O O O O O O O Si Si O O O O Si Si O O Si O O O O Si O O Hf O Hf O O O O O O O Hf Hf O Hf O O O O O O O O O O O Hf O Hf O O O Hf Hf O Hf O Hf O O O O Hf O O O O O Hf Hf Hf O Hf O Hf O O O O O Hf Hf O Hf Hf Hf O Hf O Hf O O O O O O O O Ti O Pa Ti O Pa", "tags": "1001101011100111000101100011100111001000000110010111100010001011001111101211211111111112221221112222222121112221222121212221111122212112222111221111111111111", "positions_angstrom": [[4.647, 1.918, 14.443], [8.084, 5.656, 6.675], [2.458, 1.23, 7.871], [0.748, 1.428, 12.26], [4.21, 6.219, 10.008], [4.621, 7.228, 5.58], [2.532, 2.753, 9.96], [8.967, 0.831, 7.26], [5.89, 5.839, 12.017], [5.958, 8.046, 10.478], [3.419, 2.273, 11.264], [7.81, 8.662, 6.877], [7.625, 8.585, 8.51], [8.499, 6.755, 10.741], [8.849, 4.425, 14.337], [6.613, 9.255, 9.675], [8.011, 5.58, 8.304], [2.859, 3.557, 5.842], [8.404, 7.239, 6.348], [8.946, 7.985, 11.701], [5.014, 1.647, 7.318], [3.002, 9.833, 13.568], [10.214, 2.575, 11.86], [6.356, 9.006, 6.245], [0.539, 3.223, 8.04], [4.599, 8.04, 8.044], [6.077, 1.235, 11.202], [9.479, 4.423, 10.22], [7.682, 8.372, 12.614], [5.016, 5.669, 5.994], [3.93, 6.607, 8.47], [6.958, 10.379, 10.864], [1.242, 7.375, 9.317], [0.899, 4.912, 12.154], [9.648, 1.973, 6.311], [4.716, 5.544, 7.572], [0.661, 0.373, 11.024], [10.43, 6.488, 9.028], [6.643, 5.344, 5.91], [5.637, 10.237, 8.833], [2.336, 6.854, 8.228], [2.965, 3.714, 7.454], [6.07, 1.26, 8.465], [6.634, 1.952, 12.551], [5.04, 6.949, 11.201], [10.417, 3.417, 6.521], [4.815, 8.59, 6.514], [10.083, 1.766, 15.114], [9.85, 0.458, 8.554], [9.342, 9.164, 10.638], [4.833, 5.148, 18.212], [2.298, 1.918, 12.41], [1.709, 7.132, 10.838], [3.967, 4.629, 5.247], [7.546, 1.38, 7.818], [0.984, 8.976, 9.119], [7.065, 8.614, 14.084], [3.644, 0.997, 6.729], [3.87, 9.921, 6.299], [9.304, 4.615, 6.29], [4.333, 3.48, 11.773], [1.226, 3.705, 5.539], [9.052, 5.827, 9.538], [10.01, 4.167, 11.72], [8.76, 9.914, 6.472], [3.258, 1.998, 5.483], [10.44, 10.032, 9.8], [4.417, 9.449, 15.6], [6.155, 2.145, 9.822], [5.798, 7.604, 14.289], [0.508, 1.056, 13.876], [2.073, 2.758, 8.406], [3.461, 5.415, 13.35], [3.13, 9.06, 20.931], [10.347, 7.555, 14.756], [0.32, 1.631, 16.544], [1.378, 7.946, 21.216], [4.707, 0.005, 18.662], [8.332, 7.706, 19.077], [1.383, 2.505, 19.115], [4.88, 7.624, 19.142], [2.655, 0.011, 16.957], [4.892, 2.533, 19.041], [1.388, 10.499, 18.969], [3.011, 1.278, 18.599], [3.047, 6.342, 18.628], [9.336, 5.795, 15.017], [10.128, 0.033, 22.319], [8.377, 4.131, 22.745], [4.876, 4.13, 22.753], [6.212, 2.233, 16.748], [8.38, 1.325, 22.694], [1.38, 9.385, 22.743], [1.318, 7.679, 19.129], [1.849, 7.192, 14.063], [1.403, 5.268, 18.314], [10.127, 9.06, 20.93], [8.377, 9.382, 22.745], [4.877, 6.573, 22.696], [3.129, 5.28, 22.321], [10.125, 1.283, 20.735], [3.13, 0.03, 22.322], [1.375, 6.574, 22.688], [8.38, 2.006, 18.964], [1.374, 1.326, 22.692], [10.303, 1.312, 18.536], [10.145, 6.157, 18.641], [9.989, 3.327, 14.719], [6.628, 0.031, 22.322], [3.13, 3.811, 20.93], [8.376, 2.695, 21.219], [9.732, 9.95, 17.855], [6.624, 3.812, 20.932], [3.13, 1.284, 20.739], [4.878, 9.381, 22.749], [3.808, 8.095, 14.158], [6.622, 6.534, 20.74], [8.356, 8.425, 15.149], [6.625, 9.062, 20.929], [10.137, 7.423, 17.057], [10.128, 6.533, 20.735], [8.376, 7.946, 21.219], [6.626, 5.28, 22.323], [1.206, 9.046, 17.522], [8.354, 5.209, 18.447], [6.755, 1.56, 14.577], [0.81, 9.129, 15.556], [4.959, 8.91, 17.477], [1.381, 4.132, 22.745], [3.129, 6.534, 20.738], [4.881, 1.324, 22.698], [6.881, 10.048, 17.513], [8.379, 6.572, 22.689], [6.5, 1.262, 18.542], [6.641, 6.209, 18.668], [10.129, 3.809, 20.93], [4.878, 7.944, 21.22], [1.38, 2.695, 21.218], [10.129, 5.28, 22.318], [6.559, 10.142, 14.223], [8.331, 8.663, 17.244], [6.524, 7.505, 17.153], [4.877, 2.693, 21.222], [6.626, 1.286, 20.738], [3.09, 7.789, 17.232], [3.338, 2.467, 16.884], [7.349, 3.756, 14.555], [10.121, 7.678, 12.764], [8.852, 4.649, 12.722], [4.432, 0.99, 11.245], [8.616, 1.139, 15.128], [2.044, 6.294, 12.428], [4.866, 4.487, 15.569], [5.266, 4.388, 13.442], [4.822, 3.497, 17.076], [3.931, 7.634, 12.191], [3.005, 0.745, 14.991]]}, "structure_after_r2SCAN": {"cell_angstrom": [10.5, 10.5, 28.0], "elements": "O Si O Si O O O Si O O Si Si O O Si Si O Si O Si O O O O O O Si O O Si Si O Si O O O O O O O O O Si O Si Si Si Si O O O O O O O O Si Si O O O O Si Si O O Si O O O O Si O O Hf O Hf O O O O O O O Hf Hf O Hf O O O O O O O O O O O Hf O Hf O O O Hf Hf O Hf O Hf O O O O Hf O O O O O Hf Hf Hf O Hf O Hf O O O O O Hf Hf O Hf Hf Hf O Hf O Hf O O O O O O O O Ti O Pa Ti O Pa", "tags": "1001101011100111000101100011100111001000000110010111100010001011001111101211211111111112221221112222222121112221222121212221111122212112222111221111111111111", "positions_angstrom": [[4.144, 1.233, 14.536], [8.084, 5.656, 6.675], [2.458, 1.23, 7.871], [0.483, 1.306, 12.206], [4.12, 6.27, 10.02], [4.621, 7.228, 5.58], [2.465, 2.794, 9.989], [8.967, 0.831, 7.26], [5.826, 5.794, 11.857], [6.165, 7.829, 10.234], [3.209, 2.273, 11.375], [7.81, 8.662, 6.877], [7.625, 8.585, 8.51], [8.49, 6.592, 10.736], [8.493, 4.303, 14.208], [6.606, 9.23, 9.647], [8.011, 5.58, 8.304], [2.859, 3.557, 5.842], [8.404, 7.239, 6.348], [8.864, 7.858, 11.638], [5.014, 1.647, 7.318], [2.421, 9.526, 13.356], [9.909, 2.383, 11.742], [6.356, 9.006, 6.245], [0.539, 3.223, 8.04], [4.599, 8.04, 8.044], [5.879, 1.143, 11.201], [9.406, 4.295, 10.085], [7.579, 8.172, 12.555], [5.016, 5.669, 5.994], [3.93, 6.607, 8.47], [6.778, 10.278, 10.943], [1.239, 7.377, 9.302], [0.575, 4.697, 12.146], [9.648, 1.973, 6.311], [4.716, 5.544, 7.572], [0.554, 0.254, 11.0], [10.43, 6.488, 9.028], [6.643, 5.344, 5.91], [5.637, 10.237, 8.833], [2.336, 6.854, 8.228], [2.965, 3.714, 7.454], [6.07, 1.26, 8.465], [6.338, 1.795, 12.616], [5.078, 7.03, 11.081], [10.417, 3.417, 6.521], [4.815, 8.59, 6.514], [9.616, 1.568, 15.001], [9.85, 0.458, 8.554], [9.247, 9.069, 10.6], [4.283, 4.958, 17.951], [2.008, 1.822, 12.421], [1.665, 7.106, 10.859], [3.967, 4.629, 5.247], [7.546, 1.38, 7.818], [0.984, 8.976, 9.119], [6.78, 8.314, 13.954], [3.644, 0.997, 6.729], [3.87, 9.921, 6.299], [9.304, 4.615, 6.29], [4.015, 3.446, 12.13], [1.226, 3.705, 5.539], [9.068, 5.762, 9.498], [9.704, 3.966, 11.625], [8.76, 9.914, 6.472], [3.258, 1.998, 5.483], [10.36, 9.962, 9.766], [3.925, 9.045, 15.361], [6.118, 2.086, 9.866], [5.612, 7.159, 14.164], [0.087, 0.89, 13.772], [2.073, 2.758, 8.406], [3.26, 5.921, 12.948], [2.582, 8.843, 20.756], [10.072, 7.443, 14.742], [-0.086, 1.384, 16.395], [0.829, 7.728, 21.041], [4.279, -0.169, 18.647], [7.802, 7.531, 18.898], [0.862, 2.312, 18.948], [4.336, 7.421, 18.963], [2.448, -0.391, 17.006], [4.35, 2.371, 18.853], [0.862, 10.34, 18.827], [2.519, 1.088, 18.466], [2.495, 6.094, 18.462], [9.096, 5.664, 14.812], [9.58, -0.185, 22.144], [7.828, 3.913, 22.57], [4.327, 3.912, 22.578], [5.708, 2.126, 16.599], [7.831, 1.107, 22.519], [0.832, 9.167, 22.568], [0.762, 7.464, 18.992], [1.512, 7.013, 14.178], [0.829, 5.079, 18.107], [9.579, 8.843, 20.755], [7.828, 9.165, 22.57], [4.329, 6.356, 22.521], [2.581, 5.063, 22.146], [9.576, 1.066, 20.56], [2.582, -0.188, 22.147], [0.826, 6.357, 22.513], [7.853, 1.841, 18.809], [0.825, 1.108, 22.517], [9.772, 1.138, 18.38], [9.602, 5.994, 18.456], [9.538, 3.136, 14.638], [6.08, -0.187, 22.146], [2.582, 3.593, 20.755], [7.828, 2.477, 21.044], [9.211, 9.787, 17.72], [6.076, 3.594, 20.757], [2.581, 1.066, 20.564], [4.33, 9.164, 22.574], [3.559, 7.884, 13.763], [6.074, 6.317, 20.564], [8.02, 8.236, 15.065], [6.077, 8.844, 20.754], [9.706, 7.316, 16.892], [9.579, 6.315, 20.56], [7.828, 7.728, 21.044], [6.078, 5.062, 22.148], [0.734, 8.874, 17.458], [7.807, 5.08, 18.176], [6.216, 1.206, 14.51], [0.506, 9.137, 15.457], [4.306, 8.776, 17.349], [0.832, 3.915, 22.57], [2.581, 6.316, 20.563], [4.333, 1.107, 22.523], [6.345, 9.947, 17.261], [7.831, 6.354, 22.514], [5.977, 1.1, 18.379], [6.09, 6.062, 18.454], [9.58, 3.591, 20.755], [4.329, 7.726, 21.045], [0.831, 2.477, 21.043], [9.58, 5.063, 22.143], [6.153, 9.795, 14.088], [7.778, 8.548, 17.106], [5.97, 7.392, 16.991], [4.328, 2.476, 21.047], [6.078, 1.068, 20.563], [2.521, 7.549, 17.142], [2.785, 2.24, 16.745], [6.933, 3.876, 14.504], [10.07, 7.479, 12.669], [8.499, 4.423, 12.577], [4.23, 1.014, 11.203], [8.136, 0.974, 15.059], [1.432, 6.24, 12.442], [4.245, 4.209, 15.259], [5.103, 4.726, 13.451], [4.244, 3.272, 16.871], [4.329, 8.14, 11.979], [2.392, 0.278, 14.895]]}, "run_times": ["melt and quench of 2 cells with the learned potential PET-MAD, 64 runs (157 atoms): 2,881 to 5,072 s each on 4 vCPUs (AMD EPYC, Intel Xeon).", "r²SCAN relaxation, 128 runs (157 atoms): 194 to 1,286 s each on 16 vCPUs (AMD EPYC, Intel Xeon).", "HSE06 single point, 4 runs (157 atoms): 409 to 692 s each on 16 vCPUs (AMD EPYC)."]}